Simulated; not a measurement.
{"film": "amorphous In–Ga–Zn oxide (In:Ga:Zn = 1:1:4)", "defect": "one H in an oxygen vacancy", "method": "Plane-wave PAW DFT in VASP 6.6.1, with the potentials In_d, Ga_d_GW, Zn, O and H, at 450 eV, in a periodic amorphous cell of about 72 metal atoms, made self-consistent at the one k-point (¼, ¼, ¼). Each run begins with a rough one in PBEsol, which in a charged cell gives a BRMIX warning, as it starts from neutral atoms. Every run is a single point at a structure that r²SCAN relaxed in our DFT code, in a cell that a learned potential had quenched. A defect's structure is a minimum from a search about one site. It needn't be the lowest there, nor its charge the stable one. The cell has one defect for about 100 O, and a uniform background cancels any charge. Its O are matched to the perfect film's by the least movement, which also names any vacant site, and a distance from the defect is from the nearest of that site and its H. r²SCAN and LAK are meta-GGAs, and HSE06 is a screened hybrid. A shift is a core electron's binding energy, as XPS sees it, less its element's mean in the perfect cell. An initial-state shift has no hole, and is that of the depth of r²SCAN's 1s level, for the metals too. A shift with the hole comes from the cost in total energy of taking an electron from one atom's O 1s, In 3d, Ga 2p or Zn 2p shell and out of the cell, while the valence electrons relax, without spin, and the atoms and the other core electrons are held. That cost less the 1s level's depth is set against its mean over eight O, or two atoms of that metal, drawn at random from the perfect cell, and the difference is added to the initial-state shift. A defect's cell is aligned with the perfect one on the levels of the half of the atoms that lie furthest from the defect. The atoms described are any hydroxyl's O, the nearest metal to any H on metal and, where electrons are trapped, the nearby metal or pair of metals whose spheres gain most s electrons in r²SCAN. Beside an H, those must also match the metals that hold the electrons in our DFT code. If that leaves no O or no metal, the most changed one is added, which is that within 4 Å whose 1s level the defect moves most, up or down. In, Ga and Zn count as bonded to O within 2.65, 2.35 and 2.5 Å, and to H within 2.45, 2.2 and 2.25, and H to O within 1.3.", "film's_making": "The film is modelled by 6 cubic, periodic and stoichiometric cells of 156 atoms, with no surface and no hydrogen of their own. A learned potential cooled each from a melt, at 10 K/ps from 1,900 to 700 K, at no pressure. 2 more of this film's cells were dropped for beginning to crystallise. r²SCAN relaxed the cells to zero pressure, though a cube keeps a shear stress of about 1 GPa, and aged them: it put a vacancy (neutral, and +2) or a proton at each O, or a hydride beside each metal atom, relaxed, undid that and relaxed again, and kept any form that was over 0.04 eV lower with no O–O or metal–metal bond. A wider search can still find lower ones. A sputtered or ALD film isn't made so, and its structure may differ.", "known_errors": "An initial-state shift can have the wrong sign beside a defect: in our first 450 or so defects, r²SCAN's hole added 0.4 to 1.0 eV at a hydroxyl, and took 0.3 to 1.0 eV from a metal with trapped electrons, 0.2 ± 0.1 from a hydride's metal and 0.1 ± 0.2 from an O beside a vacancy. Beside a charged defect that was alone, with no free carriers, the shifts would be roughly 0.2 eV higher for each positive charge and lower for each negative one, which can be 100% of them, and that isn't added. The few drawn atoms leave the zero of the shifts with a hole unsure by about 0.04 eV, or 8% of a shift of 0.5 eV. In five defects' cells, a cutoff of 600 eV or four k-points moved r²SCAN's shifts by at most 0.01 eV, or 2% of their mean size. Between gases, such shifts were within about 5% of those of PySCF with all electrons, though each metal had only two or three gases. No larger cell was tried, and no second code has repeated a film.", "lab_check": "Against hydroxyls' measured O 1s shifts in eight crystalline hydroxides and oxyhydroxides, r²SCAN's were 14% (0.16 eV) off on average, mostly too small, which passes our bar of 25%. LAK's and HSE06's were 12% off. In amorphous InGaZnO₄, ZnGa₂O₄ and ZnAl₂O₄, seven separations of O 1s from a metal's line, less the same in that metal's own oxide, were 92% (0.23 eV) off in r²SCAN, which misses that bar, though the sources themselves scatter by 0.1 to 0.3 eV. The shifts of metal–metal bonds in GaSe and InSe had the right sign and were 33% too small, but are too few for a test. No shift at a vacancy or a hydride was checked.", "series": "XPS shifts: single H atoms in oxygen vacancies in amorphous In–Ga–Zn oxide (In:Ga:Zn = 1:1:4)", "cell": {"name": "cell 3, site 145", "atoms_with_no_defect": "In12 Ga12 Zn48 O84", "side_Å": 12.46, "film's_density_g/cm³": 5.7}, "charge": "+1", "hydrogen_is": "H on metal", "metals_about_the_vacant_site_in_the_perfect_film": "GaZn2", "atoms_within_4_Å_of_the_defect_or_described_below,_by_their_numbers_in_this_cell,_xyz_in_Å": "the vacant site: 0.07 -0.07 0.17; H 155: 0.00 0.00 0.00; Ga 12: -1.66 -0.25 0.11; Zn 68: 0.79 0.74 -1.35; O 86: -2.42 1.37 -0.25; Zn 27: 0.89 1.25 2.56; O 116: -2.18 -1.37 -1.23; O 77: -2.23 -1.03 1.69; O 112: -0.96 1.91 2.30; O 141: 1.88 -0.50 -2.49; O 106: -0.30 1.07 -2.98; O 73: 2.30 1.89 -1.16; O 153: 1.85 -2.39 1.47; Zn 63: -1.57 -0.41 -2.80; Ga 18: -1.66 2.74 0.78; O 89: 2.24 2.11 1.67; Zn 48: -1.57 0.16 3.17; O 92: 0.41 -0.30 3.58; Zn 49: -1.17 -3.07 -0.99; O 117: -0.44 3.73 -0.14; Zn 46: 1.99 -1.52 3.16; O 134: -1.17 -3.68 0.76; Zn 58: 3.44 -1.94 0.51; Zn 66: 1.95 -2.42 -2.48", "atoms": [{"line": "O 1s of atom 153", "is": "the most changed O within 4 Å", "neighbours_(and_how_many_O_each_metal_has)": "Zn at 1.90 Å (4 O), Zn at 1.91 Å (4 O), Zn at 1.92 Å (4 O)", "from_the_defect_Å": 3.19, "in_the_perfect_film": "Zn at 1.94 Å (4 O), Zn at 1.94 Å (4 O), Zn at 1.94 Å (4 O), Zn at 2.27 Å (5 O)", "moved_from_there_Å": 0.64, "initial-state_shift_in_r²SCAN_eV": -0.64, "of_which_the_change_from_the_perfect_film_eV": -0.27, "shift_with_the_hole_eV": {"r²SCAN": -0.8, "LAK": -0.81, "HSE06": -0.86}}, {"line": "Ga 2p of atom 12", "is": "the nearest metal to an H on metal", "neighbours": "O at 1.82, 1.83 and 1.85 Å; H at 1.68 Å; nearest metal Zn at 2.91 Å", "from_the_defect_Å": 1.68, "in_the_perfect_film": "O at 1.82, 1.84, 1.84 and 1.86 Å; nearest metal Zn at 2.93 Å", "moved_from_there_Å": 0.09, "initial-state_shift_in_r²SCAN_eV": 0.77, "of_which_the_change_from_the_perfect_film_eV": 0.7, "shift_with_the_hole_eV": {"r²SCAN": 0.59, "LAK": 0.59, "HSE06": 0.65}}], "other_atoms_within_4_Å": {"columns": "the atom (and its neighbours), its distance from the defect in Å, its initial-state shift in r²SCAN, and the change in that from the perfect film, in eV", "rows": ["Zn 68 (3 O and 1 H, was 4 O) 1.73 0.81 0.99", "O 86 (Ga2Zn) 2.79 0.30 0.16", "Zn 27 (4 O) 2.85 0.63 0.72", "O 116 (InGaZn2) 2.85 0.53 0.04", "O 77 (InGaZn2) 2.92 0.99 0.25", "O 112 (GaZn3) 3.08 0.41 0.14", "O 141 (Zn4) 3.16 -0.18 0.15", "O 106 (Zn4) 3.18 0.11 0.10", "O 73 (InGaZn2) 3.19 -0.17 0.15", "Zn 63 (4 O) 3.24 0.20 -0.01", "Ga 18 (4 O) 3.29 0.02 0.07", "O 89 (GaZn3) 3.42 -0.16 0.23", "Zn 48 (4 O) 3.42 0.50 -0.01", "O 92 (Zn4) 3.43 0.53 0.12", "Zn 49 (4 O) 3.43 -0.05 0.05", "O 117 (InGaZn) 3.76 -0.14 0.07", "Zn 46 (4 O) 3.83 0.20 -0.12", "O 134 (InZn2) 3.86 -0.52 0.11", "Zn 58 (4 O) 3.87 -0.58 -0.17", "Zn 66 (4 O) 3.97 -0.20 -0.01"]}, "initial-state_shifts_in_r²SCAN_of_the_cell's_83_O": {"mean_change_from_the_perfect_film_of_the_12_within_4_Å_eV": 0.1, "greatest_eV": {"here": 0.99, "at_the_same_sites_in_the_perfect_film": 0.78}, "number_over_+0.8_eV": {"here": 1, "at_the_same_sites_in_the_perfect_film": 0}}, "rough_addition_to_the_shifts_beside_the_defect_if_it_were_alone,_with_no_background_or_free_carriers,_as_a_point_charge_in_the_film's_calculated_static_permittivity_eV": 0.22, "mean_seconds_for_one_hole_on_16_vCPUs,_with_the_last_two_starting_from_r²SCAN's_orbitals": {"the start in PBEsol": 211, "r²SCAN": 318, "LAK": 342, "HSE06": 2304}, "run_times": ["r²SCAN ground state, with core levels and field gradients, in VASP, 2 runs (156 atoms): 299 to 456 s each on 16 vCPUs (AMD EPYC).", "single points with a core hole in r²SCAN, then LAK, then HSE06, in VASP, 2 runs (156 atoms): 3,096 to 3,255 s each on 16 vCPUs (AMD EPYC).", "LAK ground state, with core levels and field gradients, in VASP (156 atoms): 753 s on 16 vCPUs (AMD EPYC).", "HSE06 ground state, with core levels and field gradients, in VASP (156 atoms): 3,044 s on 16 vCPUs (AMD EPYC)."]}